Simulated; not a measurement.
{"formula": "SrO2", "space_group": "I4/mmm", "property": "relaxed structure and ground state", "method": {"name": "r²SCAN0", "program": "dft", "in_general": "The crystal is relaxed with density functional theory in a plane-wave PAW code, using r²SCAN0, a hybrid of r²SCAN with a quarter of exact exchange, with spin. DFT starts from a learned potential's guess (PET-MAD or PET-OMat) where that lies near the starting structure, and from the starting structure too where the guess goes far. A few collinear magnetic orders are tried wherever a moment survives, and the relaxation keeps the starting symmetry unless such an order lowers it. All this is at 0 K, for perfectly ordered crystals, without zero-point energy, spin–orbit coupling, a Hubbard U or long-range dispersion forces. Here r²SCAN relaxes each crystal first and searches its magnetic orders. r²SCAN0 then relaxes it again on a coarser k-mesh, and its energy is corrected to the usual mesh by the change that r²SCAN shows between the two. In HSE06, where we tested it, that leaves an error of about 2 meV per atom in an insulator, and up to 20 in a metal. Where both functionals give a crystal no moments and a gap of over 0.15 eV, and r²SCAN shows that the coarser mesh displaces its structure, that is corrected in the same way."}, "values": {"volume_Å3_per_atom": 13.67, "density_g_per_cm3": 4.84, "formation_energy_eV_per_atom": -2.062, "band_gap_eV": 5.63, "least_direct_gap_eV": 5.63, "magnetic_order": "none"}, "structure": {"cell": {"a": 3.523, "c": 6.608}, "sites": [["Sr", "2a", 0, 0, 0], ["O", "4e", 0, 0, 0.3895]], "relaxed_in": "r²SCAN0", "starting_structure": "a measured one from the Crystallography Open Database", "before_relaxation": {"space_group": "I4/mmm", "cell": {"a": 3.55, "c": 6.55}, "sites": [["Sr", "2a", 0, 0, 0], ["O", "4e", 0, 0, 0.397]]}}, "measured": ["Measured at an unlisted temperature: a = 3.550 Å and c = 6.550 Å (Zeitschrift für Kristallographie 92, 344, 1935; COD 1010114). Cells that old were often given in kX units, and so may be 0.2% too short. The relaxed volume is 0.6% smaller. In the measured cell, the relaxed fractional coordinates put every atom within 0.05 Å of its measured place."], "notes_on_the_results": {"notes": ["Relaxed SrO₂: space group I4/mmm, 3 atoms in the primitive cell, 13.67 Å³ per atom, 4.84 g/cm³", "Neighbours: Sr has 10 O (2 at 2.57 and 8 at 2.60 Å). O has 1 O at 1.46 Å and 5 Sr (1 at 2.57 and 4 at 2.60 Å). The shortest Sr–Sr distance is 3.52 Å.", "Formation energy: −2.062 eV per atom, from fcc Sr (space group Fm-3m, ferromagnetic in the lowest state that our search found in r²SCAN0, unlike the real metal) and O₂ molecules.", "Magnetism: no moments.", "r²SCAN had relaxed the crystal to 13.92 Å³ per atom.", "Band gap (r²SCAN0): 5.63 eV, direct, at the zone-boundary point k = (0, 0, 1). On this structure r²SCAN's gap is 3.35 eV, and direct. Here k is in the reciprocal axes of the conventional cell."]}, "run_times": {"this_calculation": ["r²SCAN single point, 4 runs (3 atoms): from 4 s (200 k-points, spin-polarised) to 5 s (972 k-points) on 4 vCPUs (Intel Xeon), summing to 17 s.", "r²SCAN relaxation (3 atoms, 200 k-points, 6 steps): 3 s on 4 vCPUs (AMD EPYC 9R45).", "r²SCAN0 relaxation (3 atoms, 75 k-points, 5 steps): 4 s on 16 vCPUs (AMD EPYC).", "r²SCAN single point with band energies, 2 runs (3 atoms, 200 k-points): 4 s (bands at 3 k-points) and 5 s (bands at 163 k-points) on 4 vCPUs (AMD EPYC).", "r²SCAN0 single point (3 atoms, 128 k-points): 10 s on 16 vCPUs (Intel Xeon).", "Together these used 5.7 vCPU-minutes."]}}